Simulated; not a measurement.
{"formula": "K3Na(SeO4)2", "space_group": "P-3m1", "property": "orbital make-up of the electronic states", "method": {"name": "r²SCAN, with Löwdin's projections of the states", "program": "our DFT code", "known_error": "In our tests on 61 crystals, our DFT code and VASP agreed within 0.05 eV on a centre and 1 point on a share nine times in ten, but another choice of orbitals often changes a share by 10 to 60% of itself, and typically moves a centre by 0.1 eV, or by 0.3 for an early metal's d and 0.7 for a metal's p."}, "notes": ["Our DFT code projects the states on free atoms' orbitals, made orthogonal by Löwdin's method, and our own script averages over energy, so counts and shares are approximate.", "A shell's centre is the mean energy of the middle 80% of its filled states, over all its element's atoms, and its marks are the means around their 10% and 90% points. Its count includes its share of the bonds, so a formally empty shell has one too.", "What a shell has below the lowest energy that is counted, as in the 2s bands of N, O and F, is left out, so its count can be short.", "Energies are from the valence-band top, and states are counted down to −12 eV, or −17 for K 3p. A shell may have gaps between its marks, so its centre is a mean and needn't be a level. Weight in a distant band can pull a mark far out, and the centre too.", "The shares of the highest filled and the lowest empty state are means over any states that are degenerate with them. Those within 0.3 eV can differ, since a flatter band nearby can outweigh that state.", "These states are calculated without spin–orbit coupling, which would split Se 4p.", "The remaining notes are on the crystal's structure and ground state.", "A measured crystal that otherwise matches it is reported with a distortion to a lower symmetry, which the calculated one lacks.", "The gap in r²SCAN is typically 20 to 30% too narrow, by our tests."], "caution": "Some of these results are doubtful; see the notes after them.", "structure": {"cell": {"a": 5.84, "c": 7.478}, "sites": [["K", "1a", 0, 0, 0], ["K", "2d", "1/3", "2/3", 0.3373], ["Na", "1b", 0, 0, 0.5], ["Se", "2d", "1/3", "2/3", 0.778], ["O", "2d", "1/3", "2/3", 0.9956], ["O", "6i", 0.181, 0.819, 0.698]], "relaxed_in": "r²SCAN", "starting_structure": "a calculated one from the Materials Project"}, "values": {"filled_shells": {"K 3p": {"electrons_per_atom": 6.0, "centre_eV": -10.86, "lower_mark_eV": -11.0, "upper_mark_eV": -10.7}, "Se 4p": {"electrons_per_atom": 1.4, "centre_eV": -4.81, "lower_mark_eV": -5.1, "upper_mark_eV": -3.9}, "O 2p": {"electrons_per_atom": 5.0, "centre_eV": -1.7, "lower_mark_eV": -5.2, "upper_mark_eV": -0.2}}, "shares_within_0.3_eV_of_the_valence_band_top_percent": {"O 2p": 99, "the rest": 1}, "shares_within_0.3_eV_of_the_conduction_band_bottom_percent": {"O 2p": 28, "the rest": 72}, "shares_of_the_highest_filled_state_percent": {"O 2p": 99, "the rest": 1}, "shares_of_the_lowest_empty_state_percent": {"O 2p": 25, "the rest": 75}}, "ground_state": {"method": "r²SCAN", "program": "our DFT code", "energy_above_hull_meV_per_atom": 0, "magnetic_order": "none"}, "notes_on_the_results": {"notes": ["The highest energy at which K 3p holds most of the states is −10.62 eV, and the next band begins 1.50 eV above that.", "The rest of the states lies in shells that aren't named, such as most elements' outer s, or in no orbital, as between the atoms. At the conduction-band bottom it is so large that the named shells are a poor description. Most metals' empty p shells aren't projected on, so their neighbours' counts and shares take in part of that weight."]}, "run_times": {"this_property": ["Our DFT code, r²SCAN single point with density of states (14 atoms, 100 k-points, 968-point k-mesh for the density of states): 14 s on 16 vCPUs (AMD EPYC)."]}}